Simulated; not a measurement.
{"material": "amorphous Ga₀.₅Ge₀.₅O₁.₅N₀.₁₇ on 4H-SiC", "family": "amorphous insulators on GaN and silicon carbide", "design": {"channel": "4H-SiC", "host": "Ge", "guest": "Ga", "share": 0.5, "nitrogen": 0.1}, "what": "one periodic stack of amorphous Ga₀.₅Ge₀.₅O₁.₅N₀.₁₇ and 4H-SiC(0001), with two interfaces", "formula": "Ga21C120Ge21H24N9O72Si120", "method": "Quenched from the melt with the learned potential PET-MAD, and partly relaxed in r²SCAN with the channel's inner planes held. The barriers use this stack's line-up, HSE06 edges for the channel, and dielectric-dependent PBE0 edges for the vibrating glass. The channel is two mirrored halves, whose backs are capped with hydrogen and face each other across a gap.", "check_against_measurements": {"summary": "Barriers for holes were compared with 18 photoemission values from three groups, mostly of simple oxides on GaN. A change of insulator within one group's values was 0.63 eV off, against 1.03 eV for predicting no change, but among the metal oxides alone it was hardly better than predicting no change. Barriers for electrons failed the same check (1.6 eV off, no better than no change), and oxynitrides, the interface's own dipole and the other properties are unchecked.", "properties": {"barrier for holes": {"bar": "missed, with an error in a change of 0.63 eV, where 0.5 was allowed and predicting no change gives 1.03", "least_change_taken_as_resolved": "0.65 eV"}}, "failed": {"barrier for electrons": "an error in a change of 1.63 eV, against a bar of 0.50 and 1.60 for predicting no change"}}, "caveats": ["By our own rule, a cell is partly crystallised if its cations' strongest Bragg peak is over half a perfect crystal's. Glassy ones have 0.15 to 0.4 of it, and some lie between.", "The hybrid's gaps of these glasses can miss those of real films by about 2 eV either way. Silica's is 9.9 eV against a measured 8.9 (Afanas'ev and Stesmans, 2000), and MgO's barriers on GaN are 2.3 eV for holes and 0.1 for electrons, against a measured 1.2 and 2.8 (Supardan and colleagues, 2019)."], "caution": "Some of these results are doubtful; see the notes after them.", "quench_ps": 14.1, "partly_crystallised": false, "strongest_bragg_peak_of_the_cations": 0.224, "barriers_ev": {"electrons": -0.91, "holes": 2.709}, "r2scan_gap_at_one_k_point_ev": 1.433, "largest_force_left_ev_angstrom": 0.078, "structure_from_learned_potential": {"lattice_angstrom": [[9.228, 5.328, 0.0], [-9.228, 5.328, 0.0], [0.0, 0.0, 47.268]], "sites_fractional": [["Si", 0.0051, 0.5057, 0.58], ["Si", 0.1673, 0.8365, 0.5779], ["Si", 0.0021, 0.0043, 0.5809], ["Si", 0.1702, 0.339, 0.5796], ["Si", 0.334, 0.669, 0.5799], ["Si", 0.338, 0.1731, 0.5789], ["Si", 0.5052, 0.5067, 0.5813], ["Si", 0.6711, 0.8368, 0.5809], ["Si", 0.5027, 0.0039, 0.5794], ["Si", 0.6671, 0.3345, 0.5796], ["Si", 0.8376, 0.6695, 0.5804], ["Si", 0.8349, 0.1703, 0.5798], ["C", 0.169, 0.6699, 0.5656], ["C", 0.3357, 0.0037, 0.5662], ["C", 0.1692, 0.1706, 0.5667], ["C", 0.3377, 0.5051, 0.5667], ["C", 0.5018, 0.8356, 0.5675], ["C", 0.503, 0.3392, 0.5663], ["C", 0.6709, 0.6699, 0.567], ["C", 0.8353, 0.0034, 0.5667], ["C", 0.6676, 0.1681, 0.566], ["C", 0.8366, 0.5018, 0.5672], ["C", 0.0012, 0.8365, 0.5663], ["C", 0.0023, 0.3381, 0.5667], ["Si", 0.1668, 0.6667, 0.5262], ["Si", 0.3337, 0.0007, 0.5263], ["Si", 0.1668, 0.1672, 0.5268], ["Si", 0.3344, 0.5009, 0.5268], ["Si", 0.5004, 0.8335, 0.527], ["Si", 0.5004, 0.3348, 0.5266], ["Si", 0.6674, 0.6671, 0.5271], ["Si", 0.8336, 0.0004, 0.5269], ["Si", 0.6666, 0.1666, 0.5264], ["Si", 0.834, 0.5003, 0.5269], ["Si", 0.9996, 0.8338, 0.5266], ["Si", 0.0002, 0.3342, 0.5267], ["C", 0.1667, 0.5, 0.5133], ["C", 0.3333, 0.8333, 0.5133], ["C", 0.1667, 1.0, 0.5133], ["C", 0.3333, 0.3333, 0.5133], ["C", 0.5, 0.6667, 0.5133], ["C", 0.5, 0.1667, 0.5133], ["C", 0.6667, 0.5, 0.5133], ["C", 0.8333, 0.8333, 0.5133], ["C", 0.6667, 1.0, 0.5133], ["C", 0.8333, 0.3333, 0.5133], ["C", 0.0, 0.6667, 0.5133], ["C", 0.0, 0.1667, 0.5133], ["Si", 0.1667, 0.5, 0.4732], ["Si", 0.3333, 0.8333, 0.4732], ["Si", 0.1667, 1.0, 0.4732], ["Si", 0.3333, 0.3333, 0.4732], ["Si", 0.5, 0.6667, 0.4732], ["Si", 0.5, 0.1667, 0.4732], ["Si", 0.6667, 0.5, 0.4732], ["Si", 0.8333, 0.8333, 0.4732], ["Si", 0.6667, 1.0, 0.4732], ["Si", 0.8333, 0.3333, 0.4732], ["Si", 0.0, 0.6667, 0.4732], ["Si", 0.0, 0.1667, 0.4732], ["C", 0.1667, 0.6667, 0.4599], ["C", 0.3333, 0.0, 0.4599], ["C", 0.1667, 0.1667, 0.4599], ["C", 0.3333, 0.5, 0.4599], ["C", 0.5, 0.8333, 0.4599], ["C", 0.5, 0.3333, 0.4599], ["C", 0.6667, 0.6667, 0.4599], ["C", 0.8333, 0.0, 0.4599], ["C", 0.6667, 0.1667, 0.4599], ["C", 0.8333, 0.5, 0.4599], ["C", 0.0, 0.8333, 0.4599], ["C", 0.0, 0.3333, 0.4599], ["Si", 0.1667, 0.6667, 0.4199], ["Si", 0.3333, 0.0, 0.4199], ["Si", 0.1667, 0.1667, 0.4199], ["Si", 0.3333, 0.5, 0.4199], ["Si", 0.5, 0.8333, 0.4199], ["Si", 0.5, 0.3333, 0.4199], ["Si", 0.6667, 0.6667, 0.4199], ["Si", 0.8333, 0.0, 0.4199], ["Si", 0.6667, 0.1667, 0.4199], ["Si", 0.8333, 0.5, 0.4199], ["Si", 0.0, 0.8333, 0.4199], ["Si", 0.0, 0.3333, 0.4199], ["C", 1.0, 0.5, 0.4068], ["C", 0.1667, 0.8333, 0.4068], ["C", 0.0, 0.0, 0.4068], ["C", 0.1667, 0.3333, 0.4068], ["C", 0.3333, 0.6667, 0.4068], ["C", 0.3333, 0.1667, 0.4068], ["C", 0.5, 0.5, 0.4068], ["C", 0.6667, 0.8333, 0.4068], ["C", 0.5, 1.0, 0.4068], ["C", 0.6667, 0.3333, 0.4068], ["C", 0.8333, 0.6667, 0.4068], ["C", 0.8333, 0.1667, 0.4068], ["Si", 1.0, 0.5, 0.3667], ["Si", 0.1667, 0.8333, 0.3667], ["Si", 0.0, 0.0, 0.3667], ["Si", 0.1667, 0.3333, 0.3667], ["Si", 0.3333, 0.6667, 0.3667], ["Si", 0.3333, 0.1667, 0.3667], ["Si", 0.5, 0.5, 0.3667], ["Si", 0.6667, 0.8333, 0.3667], ["Si", 0.5, 1.0, 0.3667], ["Si", 0.6667, 0.3333, 0.3667], ["Si", 0.8333, 0.6667, 0.3667], ["Si", 0.8333, 0.1667, 0.3667], ["C", 0.1667, 0.6667, 0.3533], ["C", 0.3333, 0.0, 0.3533], ["C", 0.1667, 0.1667, 0.3533], ["C", 0.3333, 0.5, 0.3533], ["C", 0.5, 0.8333, 0.3533], ["C", 0.5, 0.3333, 0.3533], ["C", 0.6667, 0.6667, 0.3533], ["C", 0.8333, 0.0, 0.3533], ["C", 0.6667, 0.1667, 0.3533], ["C", 0.8333, 0.5, 0.3533], ["C", 0.0, 0.8333, 0.3533], ["C", 0.0, 0.3333, 0.3533], ["H", 0.1667, 0.6667, 0.3307], ["H", 0.3333, 0.0, 0.3307], ["H", 0.1667, 0.1667, 0.3307], ["H", 0.3333, 0.5, 0.3307], ["H", 0.5, 0.8333, 0.3307], ["H", 0.5, 0.3333, 0.3307], ["H", 0.6667, 0.6667, 0.3307], ["H", 0.8333, 0.0, 0.3307], ["H", 0.6667, 0.1667, 0.3307], ["H", 0.8333, 0.5, 0.3307], ["H", 0.0, 0.8333, 0.3307], ["H", 0.0, 0.3333, 0.3307], ["Si", 0.0014, 0.5094, 1.0], ["Si", 0.1669, 0.8351, 0.0022], ["Si", 0.9976, 0.0011, 0.9998], ["Si", 0.1635, 0.3383, 0.0005], ["Si", 0.3336, 0.6714, 0.9988], ["Si", 0.3303, 0.1669, 0.0008], ["Si", 0.4948, 0.5002, 0.9994], ["Si", 0.6648, 0.837, 0.9991], ["Si", 0.4989, 0.0038, 0.0013], ["Si", 0.6656, 0.3382, 0.9985], ["Si", 0.8311, 0.6692, 0.0008], ["Si", 0.835, 0.1723, 0.9982], ["C", 0.1687, 0.67, 0.0142], ["C", 0.3332, 0.0036, 0.0144], ["C", 0.1651, 0.1701, 0.0131], ["C", 0.331, 0.5032, 0.0131], ["C", 0.4991, 0.8366, 0.0133], ["C", 0.4979, 0.3344, 0.0127], ["C", 0.6629, 0.6682, 0.0126], ["C", 0.8319, 0.003, 0.0125], ["C", 0.6672, 0.1711, 0.0124], ["C", 0.8311, 0.5022, 0.0134], ["C", 0.9987, 0.8359, 0.0138], ["C", 0.9983, 0.3386, 0.0129], ["Si", 0.1672, 0.6667, 0.0535], ["Si", 0.3336, 0.0007, 0.0539], ["Si", 0.1664, 0.1674, 0.0532], ["Si", 0.3328, 0.5007, 0.053], ["Si", 0.4998, 0.8337, 0.0531], ["Si", 0.4999, 0.3336, 0.0529], ["Si", 0.6659, 0.667, 0.0528], ["Si", 0.8329, 0.0005, 0.0527], ["Si", 0.6673, 0.1678, 0.0528], ["Si", 0.8327, 0.4999, 0.0531], ["Si", 0.9994, 0.8337, 0.0534], ["Si", 0.9995, 0.3341, 0.0529], ["C", 0.1667, 0.5, 0.0665], ["C", 0.3333, 0.8333, 0.0665], ["C", 0.1667, 1.0, 0.0665], ["C", 0.3333, 0.3333, 0.0665], ["C", 0.5, 0.6667, 0.0665], ["C", 0.5, 0.1667, 0.0665], ["C", 0.6667, 0.5, 0.0665], ["C", 0.8333, 0.8333, 0.0665], ["C", 0.6667, 1.0, 0.0665], ["C", 0.8333, 0.3333, 0.0665], ["C", 0.0, 0.6667, 0.0665], ["C", 0.0, 0.1667, 0.0665], ["Si", 0.1667, 0.5, 0.1065], ["Si", 0.3333, 0.8333, 0.1065], ["Si", 0.1667, 1.0, 0.1065], ["Si", 0.3333, 0.3333, 0.1065], ["Si", 0.5, 0.6667, 0.1065], ["Si", 0.5, 0.1667, 0.1065], ["Si", 0.6667, 0.5, 0.1065], ["Si", 0.8333, 0.8333, 0.1065], ["Si", 0.6667, 1.0, 0.1065], ["Si", 0.8333, 0.3333, 0.1065], ["Si", 0.0, 0.6667, 0.1065], ["Si", 0.0, 0.1667, 0.1065], ["C", 0.1667, 0.6667, 0.1199], ["C", 0.3333, 0.0, 0.1199], ["C", 0.1667, 0.1667, 0.1199], ["C", 0.3333, 0.5, 0.1199], ["C", 0.5, 0.8333, 0.1199], ["C", 0.5, 0.3333, 0.1199], ["C", 0.6667, 0.6667, 0.1199], ["C", 0.8333, 0.0, 0.1199], ["C", 0.6667, 0.1667, 0.1199], ["C", 0.8333, 0.5, 0.1199], ["C", 0.0, 0.8333, 0.1199], ["C", 0.0, 0.3333, 0.1199], ["Si", 0.1667, 0.6667, 0.1598], ["Si", 0.3333, 0.0, 0.1598], ["Si", 0.1667, 0.1667, 0.1598], ["Si", 0.3333, 0.5, 0.1598], ["Si", 0.5, 0.8333, 0.1598], ["Si", 0.5, 0.3333, 0.1598], ["Si", 0.6667, 0.6667, 0.1598], ["Si", 0.8333, 0.0, 0.1598], ["Si", 0.6667, 0.1667, 0.1598], ["Si", 0.8333, 0.5, 0.1598], ["Si", 0.0, 0.8333, 0.1598], ["Si", 0.0, 0.3333, 0.1598], ["C", 1.0, 0.5, 0.173], ["C", 0.1667, 0.8333, 0.173], ["C", 0.0, 0.0, 0.173], ["C", 0.1667, 0.3333, 0.173], ["C", 0.3333, 0.6667, 0.173], ["C", 0.3333, 0.1667, 0.173], ["C", 0.5, 0.5, 0.173], ["C", 0.6667, 0.8333, 0.173], ["C", 0.5, 1.0, 0.173], ["C", 0.6667, 0.3333, 0.173], ["C", 0.8333, 0.6667, 0.173], ["C", 0.8333, 0.1667, 0.173], ["Si", 1.0, 0.5, 0.2131], ["Si", 0.1667, 0.8333, 0.2131], ["Si", 0.0, 0.0, 0.2131], ["Si", 0.1667, 0.3333, 0.2131], ["Si", 0.3333, 0.6667, 0.2131], ["Si", 0.3333, 0.1667, 0.2131], ["Si", 0.5, 0.5, 0.2131], ["Si", 0.6667, 0.8333, 0.2131], ["Si", 0.5, 1.0, 0.2131], ["Si", 0.6667, 0.3333, 0.2131], ["Si", 0.8333, 0.6667, 0.2131], ["Si", 0.8333, 0.1667, 0.2131], ["C", 0.1667, 0.6667, 0.2264], ["C", 0.3333, 0.0, 0.2264], ["C", 0.1667, 0.1667, 0.2264], ["C", 0.3333, 0.5, 0.2264], ["C", 0.5, 0.8333, 0.2264], ["C", 0.5, 0.3333, 0.2264], ["C", 0.6667, 0.6667, 0.2264], ["C", 0.8333, 0.0, 0.2264], ["C", 0.6667, 0.1667, 0.2264], ["C", 0.8333, 0.5, 0.2264], ["C", 0.0, 0.8333, 0.2264], ["C", 0.0, 0.3333, 0.2264], ["H", 0.1667, 0.6667, 0.249], ["H", 0.3333, 0.0, 0.249], ["H", 0.1667, 0.1667, 0.249], ["H", 0.3333, 0.5, 0.249], ["H", 0.5, 0.8333, 0.249], ["H", 0.5, 0.3333, 0.249], ["H", 0.6667, 0.6667, 0.249], ["H", 0.8333, 0.0, 0.249], ["H", 0.6667, 0.1667, 0.249], ["H", 0.8333, 0.5, 0.249], ["H", 0.0, 0.8333, 0.249], ["H", 0.0, 0.3333, 0.249], ["O", 0.9791, 0.5355, 0.7658], ["Ge", 0.8934, 0.1338, 0.7411], ["N", 0.0528, 0.9082, 0.8676], ["Ge", 0.1183, 0.1527, 0.7882], ["O", 0.4846, 0.4969, 0.9653], ["O", 0.2377, 0.188, 0.6675], ["N", 0.6331, 0.1839, 0.9141], ["O", 0.0567, 0.8607, 0.6629], ["O", 0.2788, 0.408, 0.7129], ["O", 0.7602, 0.7496, 0.6626], ["Ga", 0.6118, 0.5753, 0.6478], ["O", 0.1755, 0.8355, 0.9681], ["N", 0.8441, 0.5156, 0.9174], ["O", 0.7393, 0.9803, 0.7264], ["O", 0.7924, 0.9825, 0.8671], ["O", 0.3414, 0.1791, 0.6139], ["Ge", 0.2557, 0.7309, 0.696], ["O", 0.6574, 0.3248, 0.6134], ["O", 0.9367, 0.7159, 0.722], ["O", 0.1164, 0.0183, 0.7111], ["Ge", 0.8887, 0.5186, 0.8258], ["Ga", 0.7353, 0.392, 0.6758], ["Ge", 0.4653, 0.7273, 0.7961], ["O", 0.4919, 0.0113, 0.966], ["Ga", 0.1448, 0.1604, 0.9484], ["O", 0.5676, 0.8043, 0.8272], ["Ge", 0.9545, 0.6435, 0.9455], ["Ga", 0.8372, 0.917, 0.638], ["Ge", 0.6741, 0.3594, 0.9265], ["Ga", 0.9925, 0.3603, 0.9454], ["O", 0.8337, 0.6698, 0.9665], ["N", 0.4283, 0.762, 0.7122], ["Ga", 0.1356, 0.6825, 0.783], ["O", 0.4654, 0.6024, 0.9141], ["Ga", 0.0078, 0.6864, 0.6363], ["O", 0.6895, 0.2136, 0.6623], ["Ga", 0.5094, 0.1965, 0.6367], ["O", 0.7319, 0.5045, 0.8121], ["O", 0.0037, 0.0055, 0.9653], ["O", 0.3665, 0.0322, 0.6587], ["O", 0.5607, 0.9141, 0.9187], ["O", 0.8299, 0.2019, 0.7683], ["Ge", 0.8376, 0.1933, 0.6505], ["Ge", 0.5971, 0.5863, 0.8928], ["O", 0.5169, 0.5797, 0.7976], ["O", 0.7245, 0.124, 0.8229], ["O", 0.1936, 0.8518, 0.765], ["O", 0.0288, 0.8052, 0.9248], ["Ga", 0.3899, 0.3421, 0.6875], ["N", 0.1746, 0.3455, 0.6156], ["O", 0.9607, 0.2648, 0.7154], ["O", 0.3189, 0.6679, 0.6151], ["O", 0.3433, 0.6761, 0.9643], ["O", 0.8294, 0.7895, 0.8336], ["Ga", 0.5013, 0.7476, 0.9413], ["Ga", 0.9347, 0.5396, 0.7303], ["O", 0.1511, 0.3312, 0.965], ["Ga", 0.1719, 0.1794, 0.6304], ["O", 0.5134, 0.9808, 0.8623], ["O", 0.885, 0.5743, 0.6681], ["O", 0.8503, 0.6688, 0.615], ["Ga", 0.1161, 0.8849, 0.7353], ["Ge", 0.1719, 0.4916, 0.6345], ["Ge", 0.864, 0.8648, 0.8695], ["O", 0.5165, 0.548, 0.6852], ["O", 0.7435, 0.3894, 0.7163], ["Ga", 0.6716, 0.0792, 0.9429], ["O", 0.1675, 0.8291, 0.6129], ["Ge", 0.458, 0.4371, 0.7698], ["O", 0.995, 0.3582, 0.6598], ["Ga", 0.1101, 0.3973, 0.6943], ["Ga", 0.3914, 0.4156, 0.9328], ["O", 0.0277, 0.5258, 0.616], ["Ga", 0.6576, 0.6111, 0.8266], ["Ge", 0.5693, 0.2562, 0.7335], ["O", 0.215, 0.7274, 0.6595], ["O", 0.2404, 0.2583, 0.918], ["Ge", 0.6552, 0.9741, 0.8448], ["O", 0.659, 0.8443, 0.9646], ["N", 0.0094, 0.5251, 0.964], ["O", 0.2801, 0.312, 0.7782], ["O", 0.1436, 0.0218, 0.8044], ["O", 0.5107, 0.5757, 0.7444], ["O", 0.2582, 0.5152, 0.6673], ["O", 0.8277, 0.1764, 0.6138], ["Ga", 0.3329, 0.8691, 0.6343], ["O", 0.5546, 0.4217, 0.912], ["O", 0.6536, 0.3414, 0.9639], ["Ge", 0.1325, 0.8414, 0.8942], ["O", 0.5091, 0.5165, 0.6157], ["O", 0.5429, 0.0811, 0.7373], ["O", 0.1048, 0.5678, 0.7093], ["O", 0.8562, 0.4726, 0.8616], ["O", 0.122, 0.6747, 0.885], ["O", 0.6754, 0.836, 0.615], ["Ge", 0.431, 0.5904, 0.713], ["Ge", 0.5599, 0.9244, 0.736], ["N", 0.0087, 0.0131, 0.6167], ["O", 0.0146, 0.384, 0.9067], ["O", 0.5575, 0.3471, 0.764], ["O", 0.0085, 0.0799, 0.7578], ["O", 0.7629, 0.7436, 0.8968], ["N", 0.3146, 0.9679, 0.9084], ["O", 0.9577, 0.411, 0.8143], ["O", 0.836, 0.044, 0.6641], ["O", 0.5502, 0.8603, 0.7705], ["O", 0.0208, 0.1954, 0.8123], ["Ga", 0.8975, 0.7438, 0.6856], ["O", 0.3134, 0.148, 0.9652], ["Ge", 0.9655, 0.5035, 0.8917], ["Ge", 0.8828, 0.2324, 0.8037], ["Ge", 0.4954, 0.0173, 0.8974], ["O", 0.5473, 0.5445, 0.8582], ["O", 0.0406, 0.6982, 0.8175], ["O", 0.4927, 0.0082, 0.6147], ["Ge", 0.2139, 0.0076, 0.6813], ["Ga", 0.043, 0.8699, 0.8277], ["O", 0.2812, 0.649, 0.7956], ["Ga", 0.3165, 0.9845, 0.948], ["N", 0.8421, 0.1853, 0.9619], ["O", 0.5622, 0.3752, 0.6607], ["O", 0.4318, 0.2306, 0.7107], ["O", 0.2505, 0.8859, 0.7064]]}, "structure_after_r2scan": {"lattice_angstrom": [[9.228, 5.328, 0.0], [-9.228, 5.328, 0.0], [0.0, 0.0, 47.268]], "sites_fractional": [["Si", 0.0034, 0.4999, 0.5795], ["Si", 0.1651, 0.8327, 0.5775], ["Si", 0.0002, 0.9993, 0.5806], ["Si", 0.1707, 0.3358, 0.5804], ["Si", 0.3339, 0.6659, 0.5796], ["Si", 0.3366, 0.1683, 0.5787], ["Si", 0.5048, 0.5021, 0.5813], ["Si", 0.6701, 0.8328, 0.5808], ["Si", 0.5013, 0.9994, 0.5787], ["Si", 0.6658, 0.3295, 0.5799], ["Si", 0.8365, 0.6655, 0.5802], ["Si", 0.8338, 0.1655, 0.5795], ["C", 0.1679, 0.666, 0.5657], ["C", 0.3344, 1.0, 0.566], ["C", 0.1684, 0.1674, 0.5671], ["C", 0.3371, 0.5016, 0.5671], ["C", 0.5013, 0.832, 0.5674], ["C", 0.5021, 0.3352, 0.5665], ["C", 0.6699, 0.6663, 0.5671], ["C", 0.8342, 0.9997, 0.5665], ["C", 0.6672, 0.1648, 0.5661], ["C", 0.835, 0.4976, 0.5674], ["C", 0.9994, 0.8328, 0.566], ["C", 0.0022, 0.3335, 0.567], ["Si", 0.1666, 0.666, 0.5261], ["Si", 0.3335, 0.0002, 0.5261], ["Si", 0.1667, 0.1669, 0.5268], ["Si", 0.3342, 0.5003, 0.5269], ["Si", 0.5003, 0.8329, 0.5268], ["Si", 0.5004, 0.3341, 0.5267], ["Si", 0.6673, 0.6665, 0.527], ["Si", 0.8333, 0.9996, 0.5268], ["Si", 0.6666, 0.166, 0.5264], ["Si", 0.8336, 0.4994, 0.5269], ["Si", 0.9992, 0.8332, 0.5264], ["Si", 0.0004, 0.3334, 0.5267], ["C", 0.1667, 0.5, 0.5133], ["C", 0.3333, 0.8333, 0.5133], ["C", 0.1667, 1.0, 0.5133], ["C", 0.3333, 0.3333, 0.5133], ["C", 0.5, 0.6667, 0.5133], ["C", 0.5, 0.1667, 0.5133], ["C", 0.6667, 0.5, 0.5133], ["C", 0.8333, 0.8333, 0.5133], ["C", 0.6667, 1.0, 0.5133], ["C", 0.8333, 0.3333, 0.5133], ["C", 0.0, 0.6667, 0.5133], ["C", 0.0, 0.1667, 0.5133], ["Si", 0.1667, 0.5, 0.4732], ["Si", 0.3333, 0.8333, 0.4732], ["Si", 0.1667, 1.0, 0.4732], ["Si", 0.3333, 0.3333, 0.4732], ["Si", 0.5, 0.6667, 0.4732], ["Si", 0.5, 0.1667, 0.4732], ["Si", 0.6667, 0.5, 0.4732], ["Si", 0.8333, 0.8333, 0.4732], ["Si", 0.6667, 1.0, 0.4732], ["Si", 0.8333, 0.3333, 0.4732], ["Si", 0.0, 0.6667, 0.4732], ["Si", 0.0, 0.1667, 0.4732], ["C", 0.1667, 0.6667, 0.4599], ["C", 0.3333, 0.0, 0.4599], ["C", 0.1667, 0.1667, 0.4599], ["C", 0.3333, 0.5, 0.4599], ["C", 0.5, 0.8333, 0.4599], ["C", 0.5, 0.3333, 0.4599], ["C", 0.6667, 0.6667, 0.4599], ["C", 0.8333, 0.0, 0.4599], ["C", 0.6667, 0.1667, 0.4599], ["C", 0.8333, 0.5, 0.4599], ["C", 0.0, 0.8333, 0.4599], ["C", 0.0, 0.3333, 0.4599], ["Si", 0.1667, 0.6667, 0.4199], ["Si", 0.3333, 0.0, 0.4199], ["Si", 0.1667, 0.1667, 0.4199], ["Si", 0.3333, 0.5, 0.4199], ["Si", 0.5, 0.8333, 0.4199], ["Si", 0.5, 0.3333, 0.4199], ["Si", 0.6667, 0.6667, 0.4199], ["Si", 0.8333, 0.0, 0.4199], ["Si", 0.6667, 0.1667, 0.4199], ["Si", 0.8333, 0.5, 0.4199], ["Si", 0.0, 0.8333, 0.4199], ["Si", 0.0, 0.3333, 0.4199], ["C", 1.0, 0.5, 0.4068], ["C", 0.1667, 0.8333, 0.4068], ["C", 0.0, 0.0, 0.4068], ["C", 0.1667, 0.3333, 0.4068], ["C", 0.3333, 0.6667, 0.4068], ["C", 0.3333, 0.1667, 0.4068], ["C", 0.5, 0.5, 0.4068], ["C", 0.6667, 0.8333, 0.4068], ["C", 0.5, 1.0, 0.4068], ["C", 0.6667, 0.3333, 0.4068], ["C", 0.8333, 0.6667, 0.4068], ["C", 0.8333, 0.1667, 0.4068], ["Si", 1.0, 0.5, 0.3667], ["Si", 0.1667, 0.8333, 0.3667], ["Si", 0.0, 0.0, 0.3667], ["Si", 0.1667, 0.3333, 0.3667], ["Si", 0.3333, 0.6667, 0.3667], ["Si", 0.3333, 0.1667, 0.3667], ["Si", 0.5, 0.5, 0.3667], ["Si", 0.6667, 0.8333, 0.3667], ["Si", 0.5, 1.0, 0.3667], ["Si", 0.6667, 0.3333, 0.3667], ["Si", 0.8333, 0.6667, 0.3667], ["Si", 0.8333, 0.1667, 0.3667], ["C", 0.1667, 0.6667, 0.3533], ["C", 0.3333, 0.0, 0.3533], ["C", 0.1667, 0.1667, 0.3533], ["C", 0.3333, 0.5, 0.3533], ["C", 0.5, 0.8333, 0.3533], ["C", 0.5, 0.3333, 0.3533], ["C", 0.6667, 0.6667, 0.3533], ["C", 0.8333, 0.0, 0.3533], ["C", 0.6667, 0.1667, 0.3533], ["C", 0.8333, 0.5, 0.3533], ["C", 0.0, 0.8333, 0.3533], ["C", 0.0, 0.3333, 0.3533], ["H", 0.1667, 0.6667, 0.3307], ["H", 0.3333, 0.0, 0.3307], ["H", 0.1667, 0.1667, 0.3307], ["H", 0.3333, 0.5, 0.3307], ["H", 0.5, 0.8333, 0.3307], ["H", 0.5, 0.3333, 0.3307], ["H", 0.6667, 0.6667, 0.3307], ["H", 0.8333, 0.0, 0.3307], ["H", 0.6667, 0.1667, 0.3307], ["H", 0.8333, 0.5, 0.3307], ["H", 0.0, 0.8333, 0.3307], ["H", 0.0, 0.3333, 0.3307], ["Si", 0.001, 0.5057, 1.0], ["Si", 0.1659, 0.8322, 0.0018], ["Si", 0.9963, 0.9971, 0.9999], ["Si", 0.1635, 0.3347, 0.0008], ["Si", 0.333, 0.6678, 0.999], ["Si", 0.3303, 0.1634, 0.0009], ["Si", 0.4951, 0.498, 0.9995], ["Si", 0.6645, 0.8347, 0.9995], ["Si", 0.4978, 0.0002, 0.0013], ["Si", 0.6647, 0.3337, 0.9986], ["Si", 0.8308, 0.6657, 0.0005], ["Si", 0.834, 0.1682, 0.9986], ["C", 0.168, 0.6674, 0.0139], ["C", 0.3324, 0.0004, 0.0142], ["C", 0.1648, 0.1668, 0.0131], ["C", 0.3309, 0.5001, 0.0131], ["C", 0.4985, 0.8338, 0.0134], ["C", 0.4977, 0.3321, 0.0124], ["C", 0.6633, 0.6662, 0.0123], ["C", 0.8316, 1.0, 0.0127], ["C", 0.6662, 0.1677, 0.0125], ["C", 0.8305, 0.499, 0.0132], ["C", 0.9979, 0.8324, 0.0136], ["C", 0.9983, 0.3355, 0.013], ["Si", 0.1672, 0.6664, 0.0534], ["Si", 0.3334, 0.0001, 0.0538], ["Si", 0.1664, 0.1667, 0.0532], ["Si", 0.3327, 0.5002, 0.0531], ["Si", 0.4996, 0.8332, 0.0532], ["Si", 0.4997, 0.3331, 0.0529], ["Si", 0.666, 0.6666, 0.0528], ["Si", 0.8327, 0.9998, 0.0529], ["Si", 0.667, 0.1671, 0.0528], ["Si", 0.8326, 0.4993, 0.053], ["Si", 0.9993, 0.833, 0.0534], ["Si", 0.9994, 0.3337, 0.053], ["C", 0.1667, 0.5, 0.0665], ["C", 0.3333, 0.8333, 0.0665], ["C", 0.1667, 1.0, 0.0665], ["C", 0.3333, 0.3333, 0.0665], ["C", 0.5, 0.6667, 0.0665], ["C", 0.5, 0.1667, 0.0665], ["C", 0.6667, 0.5, 0.0665], ["C", 0.8333, 0.8333, 0.0665], ["C", 0.6667, 1.0, 0.0665], ["C", 0.8333, 0.3333, 0.0665], ["C", 0.0, 0.6667, 0.0665], ["C", 0.0, 0.1667, 0.0665], ["Si", 0.1667, 0.5, 0.1065], ["Si", 0.3333, 0.8333, 0.1065], ["Si", 0.1667, 1.0, 0.1065], ["Si", 0.3333, 0.3333, 0.1065], ["Si", 0.5, 0.6667, 0.1065], ["Si", 0.5, 0.1667, 0.1065], ["Si", 0.6667, 0.5, 0.1065], ["Si", 0.8333, 0.8333, 0.1065], ["Si", 0.6667, 1.0, 0.1065], ["Si", 0.8333, 0.3333, 0.1065], ["Si", 0.0, 0.6667, 0.1065], ["Si", 0.0, 0.1667, 0.1065], ["C", 0.1667, 0.6667, 0.1199], ["C", 0.3333, 0.0, 0.1199], ["C", 0.1667, 0.1667, 0.1199], ["C", 0.3333, 0.5, 0.1199], ["C", 0.5, 0.8333, 0.1199], ["C", 0.5, 0.3333, 0.1199], ["C", 0.6667, 0.6667, 0.1199], ["C", 0.8333, 0.0, 0.1199], ["C", 0.6667, 0.1667, 0.1199], ["C", 0.8333, 0.5, 0.1199], ["C", 0.0, 0.8333, 0.1199], ["C", 0.0, 0.3333, 0.1199], ["Si", 0.1667, 0.6667, 0.1598], ["Si", 0.3333, 0.0, 0.1598], ["Si", 0.1667, 0.1667, 0.1598], ["Si", 0.3333, 0.5, 0.1598], ["Si", 0.5, 0.8333, 0.1598], ["Si", 0.5, 0.3333, 0.1598], ["Si", 0.6667, 0.6667, 0.1598], ["Si", 0.8333, 0.0, 0.1598], ["Si", 0.6667, 0.1667, 0.1598], ["Si", 0.8333, 0.5, 0.1598], ["Si", 0.0, 0.8333, 0.1598], ["Si", 0.0, 0.3333, 0.1598], ["C", 1.0, 0.5, 0.173], ["C", 0.1667, 0.8333, 0.173], ["C", 0.0, 0.0, 0.173], ["C", 0.1667, 0.3333, 0.173], ["C", 0.3333, 0.6667, 0.173], ["C", 0.3333, 0.1667, 0.173], ["C", 0.5, 0.5, 0.173], ["C", 0.6667, 0.8333, 0.173], ["C", 0.5, 1.0, 0.173], ["C", 0.6667, 0.3333, 0.173], ["C", 0.8333, 0.6667, 0.173], ["C", 0.8333, 0.1667, 0.173], ["Si", 1.0, 0.5, 0.2131], ["Si", 0.1667, 0.8333, 0.2131], ["Si", 0.0, 0.0, 0.2131], ["Si", 0.1667, 0.3333, 0.2131], ["Si", 0.3333, 0.6667, 0.2131], ["Si", 0.3333, 0.1667, 0.2131], ["Si", 0.5, 0.5, 0.2131], ["Si", 0.6667, 0.8333, 0.2131], ["Si", 0.5, 1.0, 0.2131], ["Si", 0.6667, 0.3333, 0.2131], ["Si", 0.8333, 0.6667, 0.2131], ["Si", 0.8333, 0.1667, 0.2131], ["C", 0.1667, 0.6667, 0.2264], ["C", 0.3333, 0.0, 0.2264], ["C", 0.1667, 0.1667, 0.2264], ["C", 0.3333, 0.5, 0.2264], ["C", 0.5, 0.8333, 0.2264], ["C", 0.5, 0.3333, 0.2264], ["C", 0.6667, 0.6667, 0.2264], ["C", 0.8333, 0.0, 0.2264], ["C", 0.6667, 0.1667, 0.2264], ["C", 0.8333, 0.5, 0.2264], ["C", 0.0, 0.8333, 0.2264], ["C", 0.0, 0.3333, 0.2264], ["H", 0.1667, 0.6667, 0.249], ["H", 0.3333, 0.0, 0.249], ["H", 0.1667, 0.1667, 0.249], ["H", 0.3333, 0.5, 0.249], ["H", 0.5, 0.8333, 0.249], ["H", 0.5, 0.3333, 0.249], ["H", 0.6667, 0.6667, 0.249], ["H", 0.8333, 0.0, 0.249], ["H", 0.6667, 0.1667, 0.249], ["H", 0.8333, 0.5, 0.249], ["H", 0.0, 0.8333, 0.249], ["H", 0.0, 0.3333, 0.249], ["O", 0.9621, 0.4934, 0.7655], ["Ge", 0.8697, 0.0872, 0.7399], ["N", 0.0468, 0.8748, 0.8651], ["Ge", 0.099, 0.103, 0.7858], ["O", 0.4863, 0.4989, 0.965], ["O", 0.2253, 0.1568, 0.6676], ["N", 0.6316, 0.1618, 0.9145], ["O", 0.0384, 0.8394, 0.6632], ["O", 0.2586, 0.3684, 0.7107], ["O", 0.7467, 0.7239, 0.6634], ["Ga", 0.6036, 0.5487, 0.6483], ["O", 0.1735, 0.8324, 0.9676], ["N", 0.8403, 0.4964, 0.9169], ["O", 0.7164, 0.9319, 0.726], ["O", 0.7839, 0.9443, 0.8645], ["O", 0.338, 0.169, 0.614], ["Ge", 0.2362, 0.6756, 0.6912], ["O", 0.6534, 0.3135, 0.6138], ["O", 0.9274, 0.6834, 0.722], ["O", 0.128, 0.9891, 0.713], ["Ge", 0.8825, 0.4751, 0.8253], ["Ga", 0.7252, 0.3634, 0.6752], ["Ge", 0.4518, 0.68, 0.7956], ["O", 0.491, 0.0045, 0.9659], ["Ga", 0.1434, 0.1525, 0.9491], ["O", 0.5496, 0.7613, 0.8267], ["Ge", 0.948, 0.6289, 0.945], ["Ga", 0.8344, 0.8926, 0.6376], ["Ge", 0.6726, 0.3376, 0.9266], ["Ga", 0.9923, 0.3499, 0.9464], ["O", 0.8325, 0.6625, 0.9659], ["N", 0.4071, 0.7184, 0.712], ["Ga", 0.1266, 0.6335, 0.7819], ["O", 0.465, 0.5841, 0.9137], ["Ga", 0.0027, 0.6745, 0.6358], ["O", 0.6869, 0.1884, 0.662], ["Ga", 0.5014, 0.1714, 0.6349], ["O", 0.7229, 0.4575, 0.8124], ["O", 0.0006, 0.9985, 0.9653], ["O", 0.3576, 0.0035, 0.6581], ["O", 0.556, 0.8918, 0.9188], ["O", 0.813, 0.1593, 0.7675], ["Ge", 0.8349, 0.1697, 0.6501], ["Ge", 0.5903, 0.5577, 0.8925], ["O", 0.5067, 0.5344, 0.797], ["O", 0.7063, 0.0783, 0.8213], ["O", 0.1978, 0.8016, 0.7629], ["O", 0.0234, 0.7872, 0.9233], ["Ga", 0.3824, 0.3045, 0.6867], ["N", 0.179, 0.342, 0.6171], ["O", 0.9348, 0.2185, 0.7144], ["O", 0.3192, 0.6653, 0.6153], ["O", 0.342, 0.6694, 0.9644], ["O", 0.8193, 0.7454, 0.8319], ["Ga", 0.4996, 0.7266, 0.942], ["Ga", 0.9185, 0.5042, 0.7302], ["O", 0.1514, 0.3247, 0.9652], ["Ga", 0.1681, 0.1665, 0.6304], ["O", 0.5065, 0.9469, 0.8629], ["O", 0.8686, 0.5476, 0.6673], ["O", 0.8483, 0.6644, 0.615], ["Ga", 0.1207, 0.8417, 0.7338], ["Ge", 0.165, 0.4852, 0.6351], ["Ge", 0.8573, 0.8284, 0.8672], ["O", 0.4995, 0.5113, 0.6846], ["O", 0.7303, 0.3545, 0.7161], ["Ga", 0.6704, 0.0542, 0.9439], ["O", 0.1618, 0.8236, 0.6124], ["Ge", 0.4413, 0.3904, 0.7693], ["O", 0.9966, 0.3342, 0.6601], ["Ga", 0.0889, 0.3578, 0.6957], ["Ga", 0.3909, 0.4, 0.9338], ["O", 0.0225, 0.5127, 0.6158], ["Ga", 0.6483, 0.5649, 0.8261], ["Ge", 0.5586, 0.2162, 0.7331], ["O", 0.1816, 0.6973, 0.6558], ["O", 0.2391, 0.2467, 0.9183], ["Ge", 0.6397, 0.9321, 0.8441], ["O", 0.6575, 0.8439, 0.9647], ["N", 0.0078, 0.5169, 0.9637], ["O", 0.2636, 0.265, 0.7778], ["O", 0.1215, 0.9656, 0.7997], ["O", 0.4877, 0.526, 0.7437], ["O", 0.2515, 0.5249, 0.6699], ["O", 0.8285, 0.1696, 0.6136], ["Ga", 0.3235, 0.8452, 0.6322], ["O", 0.5497, 0.3982, 0.9129], ["O", 0.6511, 0.3327, 0.9638], ["Ge", 0.1322, 0.822, 0.8936], ["O", 0.507, 0.5067, 0.6159], ["O", 0.5284, 0.0399, 0.7372], ["O", 0.0819, 0.5258, 0.7089], ["O", 0.859, 0.4398, 0.8614], ["O", 0.1219, 0.6545, 0.8851], ["O", 0.6737, 0.8308, 0.615], ["Ge", 0.4124, 0.5501, 0.7124], ["Ge", 0.536, 0.8769, 0.7353], ["N", 0.0054, 0.0033, 0.6166], ["O", 0.0157, 0.3667, 0.9076], ["O", 0.5433, 0.3032, 0.764], ["O", 0.9895, 0.0375, 0.7554], ["O", 0.7585, 0.7129, 0.8951], ["N", 0.3128, 0.9516, 0.908], ["O", 0.9465, 0.3631, 0.8138], ["O", 0.8344, 0.0214, 0.6638], ["O", 0.533, 0.8139, 0.77], ["O", 0.0003, 0.1403, 0.8107], ["Ga", 0.8837, 0.7135, 0.6859], ["O", 0.3136, 0.1433, 0.965], ["Ge", 0.9658, 0.4837, 0.8921], ["Ge", 0.8668, 0.1848, 0.8028], ["Ge", 0.4942, 0.9955, 0.8978], ["O", 0.5409, 0.5076, 0.8581], ["O", 0.0339, 0.6539, 0.8163], ["O", 0.4876, 0.9971, 0.6142], ["Ge", 0.2055, 0.9744, 0.6807], ["Ga", 0.0325, 0.8243, 0.8258], ["O", 0.2671, 0.5925, 0.7943], ["Ga", 0.3178, 0.9778, 0.9478], ["N", 0.8403, 0.1769, 0.9623], ["O", 0.5503, 0.3432, 0.6606], ["O", 0.4241, 0.1964, 0.7104], ["O", 0.2342, 0.8346, 0.7026]]}, "definitions": "The barrier for holes is the channel's valence edge less the insulator's, and that for electrons is the insulator's conduction edge less the channel's. By our own rule, the glass's valence edge passes over one filled level for every 20 anions, which in oxides usually puts it 0.2 to 0.7 eV under the highest, and with nitrogen can put it further. Its conduction edge passes over up to as many empty levels that are spread over fewer than ten atoms.", "notes_on_the_results": {"known_limit": "Against 12 measured cases on GaN and SiC, ten of this method's conduction edges were within about 0.8 eV, as often high as low. MgO's was about 3 eV too low, and that of an oxide of Al and Ti 1.5 eV too high. So a change in the barrier for electrons between insulators was no better than predicting none. "}, "run_times": ["r²SCAN and HSE06 on the channel's crystal (8 atoms): 8 s on 16 vCPUs (Intel Xeon).", "melt, quench and vibrations of the glass with PET-MAD, 6 runs (117 atoms): 1,190 to 2,198 s each on 4 vCPUs (AMD EPYC, Intel Xeon).", "r²SCAN relaxation of the glass in the DFT code, 6 runs (117 atoms): 355 to 1,028 s each on 16 vCPUs (Intel Xeon).", "levels of the glass in the DFT code, once with HSE06 and twice with dielectric-dependent PBE0, 6 runs (117 atoms): 495 to 1,225 s each on 16 vCPUs (Intel Xeon).", "melt and quench of the insulator on the channel with PET-MAD, 10 runs (291 atoms): 670 to 5,398 s each on 16 vCPUs (AMD EPYC, Intel Xeon).", "r²SCAN relaxation of the stack in the DFT code, 10 runs (387 atoms): 245 to 1,407 s each on 16 vCPUs (Intel Xeon)."]}